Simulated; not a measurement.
{"material": "amorphous Si₀.₆Hf₀.₄O₂ on 3C-SiC", "family": "amorphous insulators on silicon, germanium and other cubic channels", "design": {"channel": "3C-SiC", "host": "Si", "guest": "Hf", "share": 0.4, "nitrogen": 0}, "what": "one periodic stack of amorphous Si₀.₆Hf₀.₄O₂ and 3C-SiC(001), with two interfaces", "formula": "Hf12C60O80Si88", "method": "A stack is periodic, with two abrupt interfaces on 3C-SiC(001), and has no native oxide, interlayer, hydrogen or fixed charge. Both of the channel's faces end in Si. The insulator has just enough extra anions to take the electrons of the faces' cut bonds. The insulator was melted and quenched between the faces by the learned potential PET-MAD, with every mass set to 25 u, under restraints that keep the channel whole, its back bonds free of anions, the anions apart and the film unpolarised. Then r²SCAN relaxed it for up to about eight steps at one k-point, with the channel's inner planes held, and lined up the two sides by the potentials at their atoms. The insulator's edges are medians over 6 cells of the glass alone, which PET-MAD quenched and r²SCAN relaxed. They are from PBE0 with 1/ε∞ of exact exchange, in one snapshot of PET-MAD's zero-point and 300 K vibrations. The channel's edges are HSE06's at r²SCAN's lattice, with the valence edge raised as spin–orbit coupling raises r²SCAN's. The code is our DFT code, but for the channel's lattice and spin–orbit shift and the glass's ε∞, which are VASP's.", "check_against_measurements": {"summary": "This method failed its check, against internal photoemission from one group on 12 channels and photoemission from seven groups on silicon. Between channels, a change in the insulator's conduction edge over the channel's valence edge was 0.68 eV off (root mean square), where 0.5 was allowed and predicting no change gives 0.70. A change of insulator was 0.69 eV off for electrons, against 0.64, and 0.87 for holes, against 0.92. Without silica, both were about twice as far off as predicting no change. Against internal photoemission, the conduction edges of insulators other than silica lay 0.5 eV too low on silicon, on average, and 0.5 eV too high on germanium. Barriers for holes were 0.7 eV too high on average, and Al₂O₃'s and HfO₂'s on silicon 0.9 to 2.3 eV too high. Nine of the alloy channels weren't compared, SiGe among them. The channel's gap, which the barrier for electrons subtracts, is unchecked, as are the density, the permittivity and the bonds.", "properties": {}}, "caveats": ["The potential feels no long-range field, and it sets where the ions near the interface end up, and so the interface's dipole. Melting eight pairs again in r²SCAN moved their mean barriers by up to 0.7 eV, and the standard errors leave that out.", "A stack has a gap if r²SCAN gives it over 0.3 eV at its one k-point. The others are averaged in, and the mean is unsound if they are the majority.", "By our own rule, a cell is partly crystallised if its cations' strongest Bragg peak is over half a perfect crystal's. Glassy ones have 0.15 to 0.4 of it, and some lie between.", "The hybrid's gaps of these glasses can miss those of real films by about 2 eV either way. Silica's is 9.9 eV against a measured 8.9 (Afanas'ev and Stesmans, 2000)."], "against_photoemission": "This very pair wasn't compared. In the check's SiO₂ on 3C-SiC, the insulator's conduction edge over the channel's valence edge is within 0.1 eV of one group's measured value, and the barrier for holes is 1.09 eV above what follows from that group's gap of the insulator. This design may miss by another amount.", "this_stack": {"electron_barrier_ev": 2.648, "hole_barrier_ev": 3.111, "r2scan_gap_at_one_k_point_ev": 2.68}, "mean_of_all_stacks": {"electron_barrier_ev": 2.93, "hole_barrier_ev": 2.829, "percent_with_a_gap": 100.0}, "partly_crystallised": false, "strongest_bragg_peak_of_the_cations": 0.222, "mean_atom_of_the_channel_faces": {"bonds_to_insulator_anions": 2.0, "bonds_to_insulator_cations": 0.0, "bonds_along_the_face": 0.0, "share_with_under_four_bonds": 0.0}, "largest_force_left_ev_angstrom": 0.137, "quench_ps": 13.8, "structure_from_learned_potential": {"lattice_angstrom": [[8.708, 4.354, 0.0], [-4.354, 8.708, 0.0], [0.0, 0.0, 31.788]], "sites_fractional": [["Si", 0.9856, 0.9953, 0.4077], ["Si", 0.2709, 0.0848, 0.4137], ["Si", 0.1994, 0.4002, 0.4083], ["Si", 0.4835, 0.496, 0.4064], ["Si", 0.4159, 0.8057, 0.4069], ["Si", 0.6996, 0.9012, 0.409], ["Si", 0.6276, 0.2214, 0.4138], ["Si", 0.9141, 0.3044, 0.4073], ["Si", 0.7643, 0.5918, 0.412], ["Si", 0.1353, 0.7068, 0.4131], ["C", 0.2501, 0.2438, 0.3782], ["C", 0.3489, 0.9543, 0.3764], ["C", 0.4496, 0.651, 0.3739], ["C", 0.5507, 0.3481, 0.3756], ["C", 0.6485, 0.058, 0.379], ["C", 0.7466, 0.7474, 0.3767], ["C", 0.8489, 0.4557, 0.3772], ["C", 0.9499, 0.1496, 0.3744], ["C", 0.0503, 0.8432, 0.3779], ["C", 0.1525, 0.5536, 0.3766], ["Si", 0.101, 0.1985, 0.3418], ["Si", 0.1996, 0.8993, 0.3422], ["Si", 0.2997, 0.601, 0.3411], ["Si", 0.4002, 0.2951, 0.3429], ["Si", 0.4993, 0.0056, 0.3432], ["Si", 0.5998, 0.6996, 0.3411], ["Si", 0.7001, 0.4007, 0.3417], ["Si", 0.7983, 0.1015, 0.342], ["Si", 0.9, 0.795, 0.3431], ["Si", 0.9997, 0.505, 0.3429], ["C", 0.15, 0.05, 0.3082], ["C", 0.45, 0.15, 0.3082], ["C", 0.35, 0.45, 0.3082], ["C", 0.65, 0.55, 0.3082], ["C", 0.55, 0.85, 0.3082], ["C", 0.85, 0.95, 0.3082], ["C", 0.75, 0.25, 0.3082], ["C", 0.05, 0.35, 0.3082], ["C", 0.95, 0.65, 0.3082], ["C", 0.25, 0.75, 0.3082], ["Si", 0.0, 0.0, 0.2739], ["Si", 0.3, 0.1, 0.2739], ["Si", 0.2, 0.4, 0.2739], ["Si", 0.5, 0.5, 0.2739], ["Si", 0.4, 0.8, 0.2739], ["Si", 0.7, 0.9, 0.2739], ["Si", 0.6, 0.2, 0.2739], ["Si", 0.9, 0.3, 0.2739], ["Si", 0.8, 0.6, 0.2739], ["Si", 0.1, 0.7, 0.2739], ["C", 0.25, 0.25, 0.2397], ["C", 0.35, 0.95, 0.2397], ["C", 0.45, 0.65, 0.2397], ["C", 0.55, 0.35, 0.2397], ["C", 0.65, 0.05, 0.2397], ["C", 0.75, 0.75, 0.2397], ["C", 0.85, 0.45, 0.2397], ["C", 0.95, 0.15, 0.2397], ["C", 0.05, 0.85, 0.2397], ["C", 0.15, 0.55, 0.2397], ["Si", 0.1, 0.2, 0.2055], ["Si", 0.2, 0.9, 0.2055], ["Si", 0.3, 0.6, 0.2055], ["Si", 0.4, 0.3, 0.2055], ["Si", 0.5, 1.0, 0.2055], ["Si", 0.6, 0.7, 0.2055], ["Si", 0.7, 0.4, 0.2055], ["Si", 0.8, 0.1, 0.2055], ["Si", 0.9, 0.8, 0.2055], ["Si", 1.0, 0.5, 0.2055], ["C", 0.15, 0.05, 0.1712], ["C", 0.45, 0.15, 0.1712], ["C", 0.35, 0.45, 0.1712], ["C", 0.65, 0.55, 0.1712], ["C", 0.55, 0.85, 0.1712], ["C", 0.85, 0.95, 0.1712], ["C", 0.75, 0.25, 0.1712], ["C", 0.05, 0.35, 0.1712], ["C", 0.95, 0.65, 0.1712], ["C", 0.25, 0.75, 0.1712], ["Si", 0.0, 0.0, 0.137], ["Si", 0.3, 0.1, 0.137], ["Si", 0.2, 0.4, 0.137], ["Si", 0.5, 0.5, 0.137], ["Si", 0.4, 0.8, 0.137], ["Si", 0.7, 0.9, 0.137], ["Si", 0.6, 0.2, 0.137], ["Si", 0.9, 0.3, 0.137], ["Si", 0.8, 0.6, 0.137], ["Si", 0.1, 0.7, 0.137], ["C", 0.25, 0.25, 0.1027], ["C", 0.35, 0.95, 0.1027], ["C", 0.45, 0.65, 0.1027], ["C", 0.55, 0.35, 0.1027], ["C", 0.65, 0.05, 0.1027], ["C", 0.75, 0.75, 0.1027], ["C", 0.85, 0.45, 0.1027], ["C", 0.95, 0.15, 0.1027], ["C", 0.05, 0.85, 0.1027], ["C", 0.15, 0.55, 0.1027], ["Si", 0.0984, 0.202, 0.0692], ["Si", 0.1985, 0.9036, 0.069], ["Si", 0.3026, 0.6038, 0.0673], ["Si", 0.4013, 0.3025, 0.0685], ["Si", 0.4977, 0.9976, 0.0674], ["Si", 0.5955, 0.6976, 0.0663], ["Si", 0.701, 0.3975, 0.0687], ["Si", 0.8004, 0.0979, 0.0687], ["Si", 0.899, 0.7998, 0.0686], ["Si", 0.9997, 0.5006, 0.069], ["C", 0.1471, 0.0548, 0.0347], ["C", 0.4498, 0.1519, 0.0349], ["C", 0.3555, 0.4537, 0.032], ["C", 0.6513, 0.544, 0.0335], ["C", 0.5388, 0.8452, 0.029], ["C", 0.8466, 0.948, 0.0341], ["C", 0.7517, 0.2465, 0.0345], ["C", 0.0494, 0.3509, 0.0349], ["C", 0.9493, 0.6498, 0.0349], ["C", 0.2461, 0.7567, 0.0344], ["Si", 0.9973, 0.0012, 0.0013], ["Si", 0.2941, 0.1186, 0.002], ["Si", 0.1975, 0.4062, 0.0019], ["Si", 0.5153, 0.4767, 0.9969], ["Si", 0.366, 0.8284, 0.9936], ["Si", 0.698, 0.8932, 0.9993], ["Si", 0.6043, 0.1876, 0.0013], ["Si", 0.9007, 0.299, 0.0011], ["Si", 0.8027, 0.5961, 0.0012], ["Si", 0.0971, 0.7034, 0.0017], ["O", 0.2458, 0.2617, 0.9766], ["O", 0.8916, 0.831, 0.866], ["O", 0.335, 0.6319, 0.7815], ["Hf", 0.6822, 0.8997, 0.8653], ["Si", 0.1845, 0.6005, 0.603], ["Si", 0.9521, 0.6348, 0.4893], ["O", 0.3173, 0.1838, 0.5851], ["O", 0.7503, 0.7128, 0.583], ["Hf", 0.1453, 0.1855, 0.8157], ["Hf", 0.3923, 0.4215, 0.7905], ["Si", 0.4378, 0.181, 0.4903], ["O", 0.4265, 0.8164, 0.7195], ["O", 0.7622, 0.2688, 0.7994], ["O", 0.3757, 0.2304, 0.822], ["O", 0.0785, 0.661, 0.4583], ["O", 0.3011, 0.7451, 0.9526], ["O", 0.391, 0.6498, 0.8853], ["O", 0.5125, 0.0978, 0.5273], ["O", 0.5424, 0.3043, 0.7452], ["Si", 0.1138, 0.1094, 0.6597], ["Si", 0.0467, 0.8524, 0.852], ["O", 0.6041, 0.5696, 0.7355], ["O", 0.8285, 0.6303, 0.4565], ["Hf", 0.1321, 0.4391, 0.7014], ["Hf", 0.5119, 0.0952, 0.5898], ["Hf", 0.7054, 0.3648, 0.6124], ["O", 0.5413, 0.2416, 0.6344], ["O", 0.5069, 0.5852, 0.9585], ["O", 0.9118, 0.9261, 0.5836], ["O", 0.7363, 0.1476, 0.5899], ["O", 0.5791, 0.0757, 0.7801], ["O", 0.7769, 0.0822, 0.8601], ["Si", 0.1725, 0.6822, 0.7733], ["Si", 0.532, 0.6651, 0.9136], ["Hf", 0.4222, 0.2711, 0.6893], ["O", 0.5562, 0.8519, 0.4331], ["O", 0.0553, 0.3529, 0.4325], ["O", 0.558, 0.3271, 0.9752], ["Si", 0.0099, 0.396, 0.5528], ["Hf", 0.5546, 0.7355, 0.7664], ["O", 0.5214, 0.9046, 0.6096], ["O", 0.2933, 0.3631, 0.7357], ["O", 0.0432, 0.6808, 0.5889], ["O", 0.1203, 0.0426, 0.4337], ["O", 0.7185, 0.3419, 0.8743], ["O", 0.4619, 0.0658, 0.6949], ["O", 0.08, 0.0016, 0.8316], ["O", 0.0909, 0.5608, 0.7494], ["O", 0.975, 0.4898, 0.5128], ["Si", 0.6925, 0.4909, 0.8517], ["O", 0.0456, 0.8518, 0.9778], ["O", 0.8431, 0.5327, 0.8336], ["O", 0.8516, 0.4476, 0.977], ["O", 0.6565, 0.5895, 0.8905], ["O", 0.8908, 0.3955, 0.586], ["O", 0.2137, 0.2468, 0.6678], ["Si", 0.8499, 0.045, 0.6136], ["O", 0.3334, 0.6623, 0.5922], ["O", 0.1561, 0.818, 0.746], ["O", 0.0823, 0.2505, 0.5396], ["O", 0.0278, 0.218, 0.7689], ["O", 0.2144, 0.9789, 0.6593], ["O", 0.9248, 0.7577, 0.5211], ["O", 0.1708, 0.8339, 0.8861], ["Hf", 0.547, 0.6876, 0.598], ["O", 0.5455, 0.2456, 0.4574], ["O", 0.6542, 0.0444, 0.9761], ["O", 0.1955, 0.4071, 0.8189], ["Si", 0.9405, 0.1977, 0.7261], ["O", 0.4846, 0.9852, 0.8483], ["O", 0.6455, 0.7771, 0.8187], ["O", 0.1412, 0.5511, 0.9796], ["O", 0.8443, 0.9474, 0.4331], ["O", 0.7775, 0.1614, 0.7275], ["Si", 0.9038, 0.7652, 0.5719], ["O", 0.9608, 0.3358, 0.6986], ["O", 0.6851, 0.8434, 0.732], ["O", 0.5865, 0.696, 0.6597], ["O", 0.1613, 0.5491, 0.6504], ["O", 0.9501, 0.1504, 0.9769], ["O", 0.618, 0.5399, 0.4326], ["O", 0.991, 0.1319, 0.6256], ["O", 0.5833, 0.4902, 0.5839], ["Si", 0.2418, 0.2828, 0.5531], ["O", 0.5805, 0.8233, 0.9163], ["O", 0.1325, 0.5779, 0.8968], ["O", 0.0315, 0.0765, 0.704], ["O", 0.2813, 0.7623, 0.433], ["Hf", 0.2799, 0.9497, 0.7198], ["O", 0.7802, 0.2573, 0.4337], ["O", 0.7658, 0.9822, 0.6527], ["Si", 0.4412, 0.0773, 0.8097], ["Hf", 0.5996, 0.9084, 0.6818], ["O", 0.1723, 0.4463, 0.572], ["O", 0.3396, 0.9845, 0.9746], ["Si", 0.2454, 0.7001, 0.9056], ["O", 0.9794, 0.2829, 0.8514], ["O", 0.3425, 0.4503, 0.4321], ["O", 0.0883, 0.7081, 0.8191], ["O", 0.3056, 0.0432, 0.7784], ["O", 0.7565, 0.7443, 0.9776], ["O", 0.4537, 0.4681, 0.6734], ["O", 0.5633, 0.4871, 0.8187], ["Hf", 0.0383, 0.503, 0.8473], ["Si", 0.8121, 0.2354, 0.848], ["O", 0.3363, 0.2984, 0.5112], ["Si", 0.5937, 0.5457, 0.6859], ["Si", 0.6658, 0.2058, 0.7632], ["O", 0.3526, 0.0853, 0.4578], ["O", 0.7216, 0.4623, 0.6659]]}, "structure_after_r2scan": {"lattice_angstrom": [[8.708, 4.354, 0.0], [-4.354, 8.708, 0.0], [0.0, 0.0, 31.788]], "sites_fractional": [["Si", 0.9871, 0.9949, 0.4081], ["Si", 0.272, 0.0846, 0.4141], ["Si", 0.2008, 0.4, 0.4084], ["Si", 0.4852, 0.4959, 0.4068], ["Si", 0.4163, 0.8058, 0.4073], ["Si", 0.7008, 0.901, 0.4093], ["Si", 0.6306, 0.2201, 0.4132], ["Si", 0.9155, 0.3041, 0.4074], ["Si", 0.7668, 0.5905, 0.413], ["Si", 0.1371, 0.7052, 0.4124], ["C", 0.2511, 0.2433, 0.3786], ["C", 0.3501, 0.9545, 0.3769], ["C", 0.4502, 0.651, 0.3743], ["C", 0.5517, 0.348, 0.3759], ["C", 0.65, 0.0574, 0.379], ["C", 0.748, 0.7465, 0.3776], ["C", 0.8501, 0.4558, 0.3775], ["C", 0.951, 0.1491, 0.3747], ["C", 0.0511, 0.8428, 0.3782], ["C", 0.1542, 0.5528, 0.3763], ["Si", 0.1018, 0.1982, 0.342], ["Si", 0.2003, 0.8994, 0.3425], ["Si", 0.3009, 0.6011, 0.3411], ["Si", 0.4009, 0.2952, 0.343], ["Si", 0.4999, 0.0055, 0.3433], ["Si", 0.6006, 0.6993, 0.3415], ["Si", 0.7009, 0.4011, 0.3419], ["Si", 0.7994, 0.1016, 0.3421], ["Si", 0.9005, 0.795, 0.3434], ["Si", 0.0005, 0.5049, 0.343], ["C", 0.15, 0.05, 0.3082], ["C", 0.45, 0.15, 0.3082], ["C", 0.35, 0.45, 0.3082], ["C", 0.65, 0.55, 0.3082], ["C", 0.55, 0.85, 0.3082], ["C", 0.85, 0.95, 0.3082], ["C", 0.75, 0.25, 0.3082], ["C", 0.05, 0.35, 0.3082], ["C", 0.95, 0.65, 0.3082], ["C", 0.25, 0.75, 0.3082], ["Si", 0.0, 0.0, 0.2739], ["Si", 0.3, 0.1, 0.2739], ["Si", 0.2, 0.4, 0.2739], ["Si", 0.5, 0.5, 0.2739], ["Si", 0.4, 0.8, 0.2739], ["Si", 0.7, 0.9, 0.2739], ["Si", 0.6, 0.2, 0.2739], ["Si", 0.9, 0.3, 0.2739], ["Si", 0.8, 0.6, 0.2739], ["Si", 0.1, 0.7, 0.2739], ["C", 0.25, 0.25, 0.2397], ["C", 0.35, 0.95, 0.2397], ["C", 0.45, 0.65, 0.2397], ["C", 0.55, 0.35, 0.2397], ["C", 0.65, 0.05, 0.2397], ["C", 0.75, 0.75, 0.2397], ["C", 0.85, 0.45, 0.2397], ["C", 0.95, 0.15, 0.2397], ["C", 0.05, 0.85, 0.2397], ["C", 0.15, 0.55, 0.2397], ["Si", 0.1, 0.2, 0.2055], ["Si", 0.2, 0.9, 0.2055], ["Si", 0.3, 0.6, 0.2055], ["Si", 0.4, 0.3, 0.2055], ["Si", 0.5, 1.0, 0.2055], ["Si", 0.6, 0.7, 0.2055], ["Si", 0.7, 0.4, 0.2055], ["Si", 0.8, 0.1, 0.2055], ["Si", 0.9, 0.8, 0.2055], ["Si", 1.0, 0.5, 0.2055], ["C", 0.15, 0.05, 0.1712], ["C", 0.45, 0.15, 0.1712], ["C", 0.35, 0.45, 0.1712], ["C", 0.65, 0.55, 0.1712], ["C", 0.55, 0.85, 0.1712], ["C", 0.85, 0.95, 0.1712], ["C", 0.75, 0.25, 0.1712], ["C", 0.05, 0.35, 0.1712], ["C", 0.95, 0.65, 0.1712], ["C", 0.25, 0.75, 0.1712], ["Si", 0.0, 0.0, 0.137], ["Si", 0.3, 0.1, 0.137], ["Si", 0.2, 0.4, 0.137], ["Si", 0.5, 0.5, 0.137], ["Si", 0.4, 0.8, 0.137], ["Si", 0.7, 0.9, 0.137], ["Si", 0.6, 0.2, 0.137], ["Si", 0.9, 0.3, 0.137], ["Si", 0.8, 0.6, 0.137], ["Si", 0.1, 0.7, 0.137], ["C", 0.25, 0.25, 0.1027], ["C", 0.35, 0.95, 0.1027], ["C", 0.45, 0.65, 0.1027], ["C", 0.55, 0.35, 0.1027], ["C", 0.65, 0.05, 0.1027], ["C", 0.75, 0.75, 0.1027], ["C", 0.85, 0.45, 0.1027], ["C", 0.95, 0.15, 0.1027], ["C", 0.05, 0.85, 0.1027], ["C", 0.15, 0.55, 0.1027], ["Si", 0.0985, 0.2016, 0.0692], ["Si", 0.1985, 0.9033, 0.0691], ["Si", 0.3027, 0.6035, 0.0674], ["Si", 0.4016, 0.3023, 0.0685], ["Si", 0.4975, 0.9975, 0.0676], ["Si", 0.596, 0.6973, 0.0666], ["Si", 0.7011, 0.3972, 0.0689], ["Si", 0.8005, 0.0979, 0.0688], ["Si", 0.8991, 0.7997, 0.0687], ["Si", 1.0, 0.5002, 0.069], ["C", 0.1474, 0.0542, 0.0352], ["C", 0.4498, 0.1514, 0.0353], ["C", 0.3564, 0.4539, 0.0322], ["C", 0.6516, 0.5436, 0.0342], ["C", 0.539, 0.8446, 0.0296], ["C", 0.8471, 0.9481, 0.0345], ["C", 0.7516, 0.2464, 0.035], ["C", 0.0498, 0.3506, 0.0353], ["C", 0.9495, 0.6494, 0.0354], ["C", 0.2466, 0.7562, 0.0348], ["Si", 0.9978, 0.0011, 0.0019], ["Si", 0.2944, 0.1172, 0.0027], ["Si", 0.1983, 0.4056, 0.0025], ["Si", 0.5171, 0.4766, 0.9976], ["Si", 0.3684, 0.827, 0.9949], ["Si", 0.6984, 0.8933, 0.0002], ["Si", 0.6043, 0.1875, 0.002], ["Si", 0.9007, 0.2985, 0.0018], ["Si", 0.803, 0.5954, 0.0022], ["Si", 0.0968, 0.7034, 0.0026], ["O", 0.2459, 0.2605, 0.9776], ["O", 0.9109, 0.8201, 0.8639], ["O", 0.3586, 0.6241, 0.7817], ["Hf", 0.7009, 0.8899, 0.8637], ["Si", 0.207, 0.5948, 0.6029], ["Si", 0.9604, 0.6265, 0.489], ["O", 0.3348, 0.1785, 0.5865], ["O", 0.774, 0.7084, 0.5833], ["Hf", 0.1677, 0.1773, 0.8168], ["Hf", 0.4146, 0.4122, 0.7907], ["Si", 0.4457, 0.175, 0.4902], ["O", 0.4468, 0.805, 0.7168], ["O", 0.7864, 0.2594, 0.8002], ["O", 0.3963, 0.2188, 0.8208], ["O", 0.0826, 0.6492, 0.4568], ["O", 0.3122, 0.7417, 0.9532], ["O", 0.4069, 0.6468, 0.8855], ["O", 0.5223, 0.0899, 0.5269], ["O", 0.5707, 0.2935, 0.7443], ["Si", 0.1384, 0.1017, 0.6585], ["Si", 0.0663, 0.843, 0.8507], ["O", 0.6248, 0.5614, 0.7356], ["O", 0.8305, 0.6207, 0.4588], ["Hf", 0.1582, 0.4297, 0.7007], ["Hf", 0.53, 0.087, 0.5889], ["Hf", 0.7281, 0.3544, 0.6132], ["O", 0.5619, 0.2324, 0.6338], ["O", 0.5165, 0.5834, 0.9586], ["O", 0.9375, 0.9197, 0.5841], ["O", 0.7571, 0.139, 0.5895], ["O", 0.6058, 0.0668, 0.7808], ["O", 0.7999, 0.0718, 0.861], ["Si", 0.1966, 0.673, 0.7729], ["Si", 0.5485, 0.6582, 0.9135], ["Hf", 0.4477, 0.2614, 0.6892], ["O", 0.5568, 0.8526, 0.4336], ["O", 0.0566, 0.3527, 0.4327], ["O", 0.5581, 0.3265, 0.9762], ["Si", 0.0281, 0.3911, 0.5536], ["Hf", 0.5749, 0.7293, 0.7649], ["O", 0.5435, 0.8978, 0.61], ["O", 0.3184, 0.3537, 0.7357], ["O", 0.0657, 0.6752, 0.5891], ["O", 0.1214, 0.042, 0.4344], ["O", 0.7453, 0.3304, 0.8761], ["O", 0.4852, 0.0561, 0.6948], ["O", 0.1038, 0.9912, 0.8303], ["O", 0.1171, 0.5498, 0.7494], ["O", 0.987, 0.4846, 0.5144], ["Si", 0.7137, 0.4784, 0.8533], ["O", 0.0467, 0.852, 0.9788], ["O", 0.8643, 0.5233, 0.8357], ["O", 0.8523, 0.4472, 0.9782], ["O", 0.671, 0.5746, 0.892], ["O", 0.9145, 0.3904, 0.5886], ["O", 0.238, 0.2386, 0.6681], ["Si", 0.8719, 0.0384, 0.6132], ["O", 0.3567, 0.6551, 0.5925], ["O", 0.1802, 0.8096, 0.7462], ["O", 0.0995, 0.2449, 0.541], ["O", 0.0529, 0.2078, 0.7695], ["O", 0.2379, 0.9706, 0.6571], ["O", 0.9452, 0.752, 0.5209], ["O", 0.1846, 0.8267, 0.8867], ["Hf", 0.5709, 0.6804, 0.597], ["O", 0.551, 0.2397, 0.4574], ["O", 0.6534, 0.0439, 0.9773], ["O", 0.2196, 0.3994, 0.82], ["Si", 0.9684, 0.1869, 0.7262], ["O", 0.5053, 0.9767, 0.8478], ["O", 0.661, 0.7628, 0.8185], ["O", 0.1429, 0.5513, 0.9807], ["O", 0.8455, 0.9467, 0.4336], ["O", 0.8065, 0.1482, 0.7287], ["Si", 0.9275, 0.7595, 0.5716], ["O", 0.987, 0.3262, 0.6993], ["O", 0.7049, 0.8373, 0.7313], ["O", 0.6134, 0.6845, 0.6588], ["O", 0.1854, 0.5441, 0.6505], ["O", 0.9501, 0.1501, 0.9779], ["O", 0.6188, 0.5405, 0.4333], ["O", 0.0109, 0.127, 0.6264], ["O", 0.6084, 0.483, 0.5856], ["Si", 0.259, 0.2775, 0.5543], ["O", 0.6027, 0.815, 0.9146], ["O", 0.1511, 0.5694, 0.8973], ["O", 0.062, 0.0674, 0.7042], ["O", 0.2813, 0.7629, 0.4335], ["Hf", 0.3015, 0.9397, 0.7179], ["O", 0.7821, 0.2574, 0.4339], ["O", 0.7894, 0.9765, 0.6529], ["Si", 0.464, 0.0667, 0.8085], ["Hf", 0.6215, 0.899, 0.6802], ["O", 0.1919, 0.4413, 0.5725], ["O", 0.3397, 0.9825, 0.9757], ["Si", 0.2616, 0.6948, 0.9063], ["O", 0.0036, 0.2717, 0.8518], ["O", 0.3441, 0.4495, 0.4325], ["O", 0.1126, 0.698, 0.8189], ["O", 0.3341, 0.0289, 0.7766], ["O", 0.7572, 0.7443, 0.9793], ["O", 0.4752, 0.4596, 0.6738], ["O", 0.5849, 0.4681, 0.8204], ["Hf", 0.0606, 0.4955, 0.8474], ["Si", 0.8358, 0.2245, 0.8486], ["O", 0.3535, 0.2959, 0.513], ["Si", 0.6161, 0.5362, 0.6857], ["Si", 0.6927, 0.196, 0.7633], ["O", 0.3514, 0.0846, 0.4591], ["O", 0.7432, 0.4476, 0.6672]]}, "definitions": "The barrier for holes is the channel's valence edge less the insulator's, and that for electrons is the insulator's conduction edge less the channel's. By our own rule, the glass's valence edge passes over one filled level for every 20 anions, which in oxides usually puts it 0.2 to 0.7 eV under the highest, and with nitrogen can put it further. Its conduction edge passes over up to as many empty levels that are spread over fewer than ten atoms.", "run_times": ["r²SCAN and HSE06 on the channel's crystal in our DFT code (8 atoms): 9 s on 16 vCPUs (AMD EPYC).", "melt, quench and vibrations of the glass with PET-MAD, 6 runs (105 atoms): 2,410 to 2,754 s each on 4 vCPUs (AMD EPYC).", "r²SCAN relaxation of the glass in our DFT code, 6 runs (105 atoms): 123 to 707 s each on 16 vCPUs (AMD EPYC, Intel Xeon).", "levels of the glass in our DFT code, once with HSE06 and twice with dielectric-dependent PBE0, 6 runs (105 atoms): 325 to 522 s each on 16 vCPUs (AMD EPYC).", "melt and quench of the insulator on the channel with PET-MAD, 10 runs (240 atoms): 622 to 1,269 s each on 16 vCPUs (AMD EPYC, Intel Xeon).", "r²SCAN relaxation of the stack in our DFT code, 10 runs (240 atoms): 90 to 323 s each on 16 vCPUs (AMD EPYC, Intel Xeon)."]}